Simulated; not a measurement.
{"formula": "FeCO3", "space_group": "C2/c", "property": "infrared spectrum", "method": {"name": "r²SCAN+U (U = 2.5 eV on Fe), from the harmonic vibrations at Γ and the Born charges, with those charges from Berry phases, and with the electronic permittivity in HSE06", "program": "dft", "known_error": "In our tests of r²SCAN on 200 measured infrared and Raman lines of 41 crystals, half of the frequencies were within 1.6% and nine in ten within 7%, soft ones worst, but no intensity was compared with a measurement; none of those tests was on a magnet."}, "notes": ["In our tests HSE06's electronic permittivity was 5% below the measured one in MnO, and 7 to 25% below PBEsol+U's in four oxides.", "By symmetry, the optical modes are 5Ag + 7Bg, seen in Raman spectra alone; and 7Au + 8Bu, seen in infrared spectra alone.", "Only a few kinds of bond are examined in naming a mode's motion, so it may also stretch others.", "The magnetic order has less symmetry than the atoms, and the modes are averaged over its domains, so any splitting that it causes is left out.", "The lines are at their harmonic, transverse frequencies. Stability away from Γ wasn't calculated. Intensities are areas, averaged over directions and for a mole of the formula as it's written. A relative one has the largest as 100, and is null where symmetry forbids the line. Brackets give the direction of the field that is absorbed. Only the main shares of the kinetic energy are given.", "The remaining notes are on the crystal's structure and ground state.", "In our tests on oxides, the gap in r²SCAN with a U missed measured ones by 0.5 eV on average, and was about as often too wide as too narrow.", "r²SCAN+U can choose the wrong magnetic order, or give one to a crystal that really has none.", "With a U, an order of the d orbitals can distort a crystal far more than it really does."], "caution": "Some of these results are doubtful; see the notes after them.", "structure": {"cell": {"a": 8.058, "b": 4.747, "c": 5.788, "beta": 117.78}, "sites": [["Fe", "4c", 0.25, 0.25, 0], ["C", "4e", 0, 0.2476, 0.25], ["O", "4e", 0, 0.9765, 0.25], ["O", "8f", 0.1376, 0.3827, 0.2484]], "relaxed_in": "r²SCAN+U (U = 2.5 eV on Fe)", "starting_structure": "a measured one from the Crystallography Open Database"}, "values": {"infrared_active_lines": 15, "strongest_line_cm-1": 1409, "its_intensity_km_per_mol": 1629, "total_intensity_km_per_mol": 4010, "highest_polar_longitudinal_frequency_cm-1": 1577, "lines": [{"frequency_cm-1": 130, "symmetry": "Bg", "relative_intensity": null, "raman_active": true, "kinetic_energy": "O 86%", "motion": "shifts CO₃ groups"}, {"frequency_cm-1": 179, "symmetry": "Au (∥ b)", "relative_intensity": 0, "raman_active": false, "kinetic_energy": "Fe 53%, O 46%"}, {"frequency_cm-1": 183, "symmetry": "Bu (⊥ b)", "relative_intensity": 4, "raman_active": false, "kinetic_energy": "O 51%, Fe 44%"}, {"frequency_cm-1": 187, "symmetry": "Bu (⊥ b)", "relative_intensity": 3, "raman_active": false, "kinetic_energy": "O 56%, Fe 41%"}, {"frequency_cm-1": 196, "symmetry": "Ag", "relative_intensity": null, "raman_active": true, "kinetic_energy": "O 82%, C 18%", "motion": "shifts CO₃ groups"}, {"frequency_cm-1": 209, "symmetry": "Bu (⊥ b)", "relative_intensity": 3, "raman_active": false, "kinetic_energy": "Fe 72%, O 28%"}, {"frequency_cm-1": 216, "symmetry": "Au (∥ b)", "relative_intensity": 3, "raman_active": false, "kinetic_energy": "Fe 68%, O 31%"}, {"frequency_cm-1": 248, "symmetry": "Au (∥ b)", "relative_intensity": 1, "raman_active": false, "kinetic_energy": "Fe 95%"}, {"frequency_cm-1": 270, "symmetry": "Bg", "relative_intensity": null, "raman_active": true, "kinetic_energy": "O 96%", "motion": "turns CO₃ groups"}, {"frequency_cm-1": 276, "symmetry": "Ag", "relative_intensity": null, "raman_active": true, "kinetic_energy": "O 99%", "motion": "turns CO₃ groups"}, {"frequency_cm-1": 278, "symmetry": "Bg", "relative_intensity": null, "raman_active": true, "kinetic_energy": "O 93%", "motion": "turns CO₃ groups"}, {"frequency_cm-1": 305, "symmetry": "Au (∥ b)", "relative_intensity": 10, "raman_active": false, "kinetic_energy": "O 59%, Fe 35%", "motion": "stretches Fe–O"}, {"frequency_cm-1": 315, "symmetry": "Bu (⊥ b)", "relative_intensity": 11, "raman_active": false, "kinetic_energy": "O 66%, Fe 29%", "motion": "stretches Fe–O"}, {"frequency_cm-1": 358, "symmetry": "Bu (⊥ b)", "relative_intensity": 7, "raman_active": false, "kinetic_energy": "O 76%, Fe 18%", "motion": "turns CO₃ groups"}, {"frequency_cm-1": 397, "symmetry": "Bg", "relative_intensity": null, "raman_active": true, "kinetic_energy": "O 86%", "motion": "stretches Fe–O"}, {"frequency_cm-1": 703, "symmetry": "Ag", "relative_intensity": null, "raman_active": true, "kinetic_energy": "O 94%", "motion": "bends CO₃ groups"}, {"frequency_cm-1": 712, "symmetry": "Bg", "relative_intensity": null, "raman_active": true, "kinetic_energy": "O 90%", "motion": "bends CO₃ groups"}, {"frequency_cm-1": 731, "symmetry": "Bu (⊥ b)", "relative_intensity": 1, "raman_active": false, "kinetic_energy": "O 92%", "motion": "bends CO₃ groups"}, {"frequency_cm-1": 735, "symmetry": "Au (∥ b)", "relative_intensity": 0, "raman_active": false, "kinetic_energy": "O 93%", "motion": "bends CO₃ groups"}, {"frequency_cm-1": 847, "symmetry": "Bu (⊥ b)", "relative_intensity": 5, "raman_active": false, "kinetic_energy": "C 78%, O 22%", "motion": "bends CO₃ groups"}, {"frequency_cm-1": 854, "symmetry": "Bg", "relative_intensity": null, "raman_active": true, "kinetic_energy": "C 75%, O 25%", "motion": "bends CO₃ groups"}, {"frequency_cm-1": 1092, "symmetry": "Ag", "relative_intensity": null, "raman_active": true, "kinetic_energy": "O 100%", "motion": "stretches C–O symmetrically"}, {"frequency_cm-1": 1093, "symmetry": "Au (∥ b)", "relative_intensity": 0, "raman_active": false, "kinetic_energy": "O 100%", "motion": "stretches C–O symmetrically"}, {"frequency_cm-1": 1343, "symmetry": "Bg", "relative_intensity": null, "raman_active": true, "kinetic_energy": "C 76%, O 24%", "motion": "stretches C–O antisymmetrically"}, {"frequency_cm-1": 1385, "symmetry": "Ag", "relative_intensity": null, "raman_active": true, "kinetic_energy": "C 75%, O 25%", "motion": "stretches C–O antisymmetrically"}, {"frequency_cm-1": 1401, "symmetry": "Au (∥ b)", "relative_intensity": 95, "raman_active": false, "kinetic_energy": "C 74%, O 26%", "motion": "stretches C–O antisymmetrically"}, {"frequency_cm-1": 1409, "symmetry": "Bu (⊥ b)", "relative_intensity": 100, "raman_active": false, "kinetic_energy": "C 74%, O 26%", "motion": "stretches C–O antisymmetrically"}]}, "ground_state": {"method": "r²SCAN+U", "program": "dft", "energy_above_hull_meV_per_atom": 0, "magnetic_order": "antiferromagnetic"}, "notes_on_the_results": {"notes": ["The second strongest line, at 1401 cm⁻¹, is 95% as strong as the strongest, so a small error could make them change places.", "The Born charges, as means over directions and each element's atoms, are 2.44 for Fe, 2.41 for C and −1.62 for O. A line's dipole needn't follow from the mean Born charges, since their principal values run from 0.37 to 3.46 for C and from −2.70 to −0.75 for O.", "The remaining notes are on the crystal's structure and ground state.", "The crystal's relaxation began in space group R-3c with 10 atoms in the primitive cell, and didn't keep that symmetry."]}, "run_times": {"this_property": ["r²SCAN+U finite-difference Γ-point phonons with their ground state (10 atoms, 100 k-points, spin-polarised): 10 min on 16 vCPUs (AMD EPYC).", "r²SCAN+U single point with Berry-phase polarisation, 31 runs (10 atoms, 100 k-points, spin-polarised): 48 s to 1.7 min each on 4 vCPUs (AMD EPYC), summing to 43 min.", "HSE06 single point (10 atoms, 3×3×3 k-mesh, spin-polarised): 4.4 min on 16 vCPUs (AMD EPYC).", "HSE06 DFPT permittivity and Born charges with their ground state (10 atoms, 3×3×3 k-mesh, 4×4×4 k-mesh for the field's response in a reduced basis, 6×6×6 k-mesh for the sum of the electric susceptibility, 18-point k-mesh for the exact exchange in that response, spin-polarised): 28 min on 16 vCPUs (AMD EPYC).", "Together these used 14 vCPU-hours."]}}